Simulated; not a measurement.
{"formula": "MgHg4S5", "space_group": "I-4m2", "property": "a calculation that gave no result", "of": {"calculation": "G₀W₀", "settings": {"start": "r²SCAN"}}, "method": {"name": "G₀W₀, for the crystal as relaxed in r²SCAN+rVV10", "program": "dft"}, "caution": "The crystal's structure or ground state is in some doubt; see the notes after the results.", "structure": {"cell": {"a": 4.144, "c": 29.047}, "sites": [["Mg", "2a", 0, 0, 0], ["Hg", "4e", 0, 0, 0.1988], ["Hg", "4e", 0, 0, 0.4037], ["S", "2c", 0, 0.5, 0.25], ["S", "4f", 0, 0.5, 0.0448], ["S", "4f", 0, 0.5, 0.6476]], "relaxed_in": "r²SCAN+rVV10", "starting_structure": "a calculated one, made by putting other elements into a structure from the Materials Project or the Crystallography Open Database and relaxing it with the learned potential PET-OMat"}, "ground_state": {"method": "r²SCAN+rVV10", "program": "dft", "energy_above_hull_meV_per_atom": 50, "magnetic_order": "none"}, "notes_on_the_results": {"notes": ["The basis couldn't be extrapolated, since the starting functional has too narrow a gap, or doesn't converge, on the coarser k-meshes to which we limit that step. It counts as no value, but on 81 k-points and with nothing extrapolated, the gap was 0.41 eV at the start and 0.70 in G₀W₀.", "The remaining notes are on the crystal's structure and ground state.", "In r²SCAN+rVV10, a gap as narrow as this crystal's is often half the real one, or less."]}, "run_times": {"this_calculation": ["G₀W₀@r²SCAN quasiparticle energies with their ground state, 2 runs (10 atoms, 626 bands, 100 eV screening cutoff): 45 s (49 k-points) and 57 s (81 k-points) on 16 vCPUs.", "G₀W₀@r²SCAN quasiparticle energies with their ground state (10 atoms, 2×2×2 k-mesh, 626 bands, 100 eV screening cutoff): 18 s on 4 vCPUs (AMD EPYC).", "Together these used 28 vCPU-minutes."]}}